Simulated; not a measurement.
{"formula": "CrCu7", "space_group": "Fm-3m", "property": "optical response and colour of a metal", "method": {"name": "r²SCAN", "program": "dft", "known_error": "In our tests on 21 metals, its reflectance near 633 nm missed the measured one by 4 percentage points in the median, but by 19 to 28 in copper, TiN and AuAl₂, and in an earlier test by 38 in VN."}, "notes": ["The spectrum is that of independent particles, without local fields or spin–orbit coupling. The free electrons' damping isn't calculated, but taken as 0.1 eV. The transitions between bands are smeared by 0.1 eV, and their lifetimes, which would smooth peaks and dips, are left out.", "A reflectance is a flat surface's at normal incidence, and the colour is that of its mirror reflection in daylight. They and ε are means over polarisations. The film is free-standing and has that mean ε, and the sunlight is AM1.5G. The sphere is far smaller than the wavelength, and a value for a range is a mean over photon energy.", "r²SCAN puts the filled d bands of Cu too high, so any transitions from them begin too low, in a true metal by some tenths of an eV. These are the figures of the magnetic order that is given, and can change much with that order. The plasma energy and colour can be far off if the moments are false.", "The lowest plasmon is taken as the first energy at which ε₁ rises through zero with an ε₂ under 2, or under 5 if that zero is sharp. The strongest peak of energy loss can lie far higher. Over 8 eV ε₁ often grazes zero, so the plasmon can be many eV wide, and another zero could have counted. Its energy hasn't been tested against measurement.", "The remaining notes are on the crystal's structure and ground state.", "r²SCAN puts the magnetic metals Cr, Fe and Co too low in energy beside many of their compounds, so one that has been made can seem unstable, most of all where that element is among its competing phases.", "r²SCAN can give a metal moments that are too large, or that the real one lacks, and can choose the wrong order."], "structure": {"cell": {"a": 7.26}, "sites": [["Cr", "4a", 0, 0, 0], ["Cu", "4b", 0.5, 0.5, 0.5], ["Cu", "24d", 0, 0.25, 0.25]], "relaxed_in": "r²SCAN", "starting_structure": "a calculated one from the Alexandria database"}, "values": {"unscreened_plasma_energy_of_free_electrons_eV": 5.55, "lowest_plasmon_eV": 10.69, "interband_onset_eV": null, "reflectance_percent": {"450 nm": 57, "550 nm": 67, "633 nm": 70, "650 nm": 70}, "permittivity_at_633_nm": {"ε1": -14, "ε2": 18}, "interband_ε2": {"0.5 eV": 68, "0.75 eV": 50, "1 eV": 61, "1.25 eV": 33, "1.5 eV": 24, "2 eV": 17, "3 eV": 9.2, "5 eV": 5.5}, "plasmonic_quality_−ε1/ε2_at_633_nm": 0.78, "colour_CIELAB": {"L*": 85, "a*": -1, "b*": 8, "C*": 9}, "sunlight_absorbed_by_an_opaque_piece_percent": 30, "daylight_through_a_10_nm_film_percent": 27, "absorption_of_a_small_sphere_in_water_um2_per_um3": {"400 to 700 nm": 21, "700 to 1350 nm": 3.5}, "mean_interband_ε2_from_800_to_2500_nm": 46}, "ground_state": {"method": "r²SCAN", "program": "dft", "energy_above_hull_meV_per_atom": 88, "magnetic_order": "ferromagnetic"}, "notes_on_the_results": {"notes": ["With the transitions between bands, the lowest plasmon lies at 10.69 eV, where the mean ε₁ rises through zero and ε₂, with the free electrons' part, is 1.7.", "Up to 8 eV, the mean ε₂ of the transitions between bands has a local peak of 6.8 at 5.7 eV. It is already over 1 at 0.3 eV, the lowest energy that is looked at, so no onset is given. A clear window, in which it stays under 1 just above the plasmon, is looked for only where the plasmon lies under 5 eV.", "The absorption of a small sphere of it in water has no strong, clear peak between 0.5 and 5 eV, but rises to 88 μm² per μm³ by 5 eV. The sphere's plasmon needs ε₁ near −3.5 and a small ε₂."]}, "run_times": {"this_property": ["r²SCAN single point with independent-particle optics (8 atoms, 1,024 k-points, 114 bands, k·p interpolation between the k-points, spin-polarised): 2.2 min on 4 vCPUs (Intel Xeon)."]}}